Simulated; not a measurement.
{"formula": "Ce4Pd10In21", "space_group": "C2/m", "property": "a calculation that gave no result", "of": {"calculation": "a sum over the Fermi surface"}, "method": {"name": "a sum over the Fermi surface, for the crystal as relaxed in r²SCAN", "program": "dft"}, "notes": ["The remaining notes are on the crystal's structure and ground state.", "r²SCAN leaves the 4f electron of trivalent Ce at the Fermi level, which can make an insulator a metal. A partly filled 4f shell has several states in r²SCAN, and a calculation can end in one that is up to 0.1 eV per atom above the lowest.", "r²SCAN can give a metal moments that are too large, or that the real one lacks, and can choose the wrong order."], "caution": "The crystal's structure or ground state is in some doubt; see the notes after the results.", "structure": {"cell": {"a": 23.32, "b": 4.542, "c": 17.302, "beta": 124.64}, "sites": [["Ce", "4i", 0.2712, 0, 0.6749], ["Ce", "4i", 0.379, 0, 0.1688], ["Pd", "4i", 0.0054, 0, 0.687], ["Pd", "4i", 0.154, 0, 0.3881], ["Pd", "4i", 0.2499, 0, 0.8848], ["Pd", "4i", 0.3649, 0, 0.3953], ["Pd", "4i", 0.4756, 0, 0.8898], ["In", "2a", 0, 0, 0], ["In", "4i", 0.0424, 0, 0.8687], ["In", "4i", 0.1015, 0, 0.4968], ["In", "4i", 0.1153, 0, 0.2044], ["In", "4i", 0.1296, 0, 0.697], ["In", "4i", 0.2018, 0, 0.0013], ["In", "4i", 0.2498, 0, 0.2065], ["In", "4i", 0.2994, 0, 0.4963], ["In", "4i", 0.384, 0, 0.9477], ["In", "4i", 0.436, 0, 0.7039], ["In", "4i", 0.4908, 0, 0.4073]], "relaxed_in": "r²SCAN", "starting_structure": "a measured one from the Crystallography Open Database"}, "ground_state": {"method": "r²SCAN", "program": "dft", "energy_above_hull_meV_per_atom": 0, "magnetic_order": "ferrimagnetic", "kind_of_order_is_decided_in_this_method": false}, "notes_on_the_results": {"notes": ["It was stopped before it finished.", "The remaining notes are on the crystal's structure and ground state.", "The magnetic order is undecided, since the lowest states are too close to rank with confidence.", "In its magnetic order, a distortion shifts atoms by up to 0.02 Å, which is averaged out in the structure that is given."]}, "run_times": {"this_calculation": ["r²SCAN single point with band energies, with its SCF unconverged, 11 runs (35 atoms, 135 k-points, spin-polarised): from 34 min (bands at 221 k-points) to 2.8 h (bands at 88 k-points) on 16 vCPUs, summing to 16 h.", "r²SCAN single point with band energies, 6 runs (35 atoms, 135 k-points, spin-polarised): from 50 min (bands at 160 k-points) to 3.0 h (bands at 221 k-points) on 32 vCPUs, summing to 11 h.", "BoltzTraP2, band interpolation and Boltzmann transport, 3 runs (35 atoms): from 3 s (32 bands, 36 irreducible k-points) to 4 s (33 bands, 88 irreducible k-points) on 4 vCPUs, summing to 10 s.", "r²SCAN single point with band energies, unfinished (35 atoms, 135 k-points, bands at 160 k-points, spin-polarised): 5.0 h on 16 vCPUs (Intel Xeon).", "Together these used 708 vCPU-hours."]}}